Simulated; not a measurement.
{"formula": "Cs2RbAg3P2", "space_group": "R-3m", "property": "effective masses", "method": {"name": "r²SCAN+rVV10 without spin–orbit coupling or phonons, as the bare bands' conductivity masses, averaged over each edge's carriers at 300 K", "program": "The DFT code and BoltzTraP2 26.3.1", "known_error": "In our tests against HSE06 with spin–orbit coupling, r²SCAN's mean masses were 8% off for the electrons of 12 semiconductors and 13% off for the holes of nine, which were mostly too light."}, "notes": ["A carrier's mass is the harmonic mean over directions.", "The distance to the next band is the least at one k-point, among the states within 0.1 eV of the edge.", "Coordinates of k are in the reciprocal axes of the conventional cell.", "The remaining notes are on the crystal's structure and ground state.", "The gap in r²SCAN+rVV10 is typically 20 to 30% too narrow, by our tests."], "structure": {"cell": {"a": 6.269, "c": 21.303}, "sites": [["Cs", "6c", 0, 0, 0.4071], ["Rb", "3a", 0, 0, 0], ["Ag", "9d", 0.5, 0, 0.5], ["P", "6c", 0, 0, 0.2437]], "relaxed_in": "r²SCAN+rVV10", "starting_structure": "a calculated one, made by putting other elements into a structure from the Materials Project or the Crystallography Open Database and relaxing it with the learned potential PET-OMat"}, "values": {"electron_mass_mₑ": 0.52, "electron_masses_by_direction_mₑ": {"in the ab plane": 0.4, "along c": 1.3}, "electron_density_of_states_mass_mₑ": 0.6, "effective_density_of_conduction_states_at_300_K_per_cm3": 1.2e+19, "conduction_bottom_at": "zone-boundary point k = (0, 0, 1.5)", "distance_to_the_next_conduction_band_eV": 0.16, "hole_mass_mₑ": 1.6, "hole_masses_by_direction_mₑ": {"in the ab plane": 1.9, "along c": 1.1}, "hole_density_of_states_mass_mₑ": 4.6, "effective_density_of_valence_states_at_300_K_per_cm3": 2.5e+20, "valence_top_at": "zone-boundary point k = (0, 0.5, 1)", "distance_to_the_next_valence_band_eV": 0.04}, "ground_state": {"method": "r²SCAN+rVV10", "program": "dft", "energy_above_hull_meV_per_atom": 33, "magnetic_order": "none"}, "run_times": {"this_property": ["r²SCAN+rVV10 single point with band energies, 3 runs (8 atoms, 50 k-points): from 12 s (bands at 1 k-point) to 16 s (bands at 41 k-points) on 4 vCPUs (Intel Xeon), summing to 42 s.", "r²SCAN+rVV10 single point with band energies, 4 runs (8 atoms, 50 k-points): from 11 s (bands at 207 k-points) to 28 s (bands at 320 k-points) on 16 vCPUs (Intel Xeon), summing to 63 s.", "BoltzTraP2, band interpolation and Boltzmann transport (8 atoms, 6 bands, 503 irreducible k-points): 13 s on 4 vCPUs (Intel Xeon).", "Together these used 20 vCPU-minutes."]}}